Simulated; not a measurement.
{"subject": "A step of wet etching: the Si–Si bond of Si(SiH₃)₂F–SiH₃, attacked in water by NH₂O⁻, with 3 further water molecules", "context": "The cluster is a free molecule that stands for one site of silicon, with no lattice to hold it. The etchant is met in alkalis with hydroxylamine. Clusters and etchants are crossed systematically, so this needn't be a workable etch, and one step's rate isn't a film's etch rate.", "cluster_smiles": "F[Si:1]([SiH3])([SiH3])[SiH3:2]", "etchant_smiles": "[O-:3]N", "numbered_atoms": "1 is the centre, 2 leaves it, and 3 or an atom like it attacks. Protons on N, O, S and halogens are free to move, so the names are of the starting forms.", "total_charge": -1, "method": {"search": "A learned potential (OrbMol-v2), with a correction for the solvent that we fitted to DFT, searched at random for the complexes, intermediates and saddles, with protons passing directly or by way of the other molecules. It kept only paths on which the named etchant breaks the named bond, though a water may bind the centre too, and which leave the cluster's other bonds whole. So an attack by another of the molecules, on another bond or on a capping group may be faster. Most of that search ran on a quicker network that we taught to copy the potential, which then refined the lowest. All structures are closed shells, so no path by way of radicals, or of the solid's own electrons and holes, was searched.", "structures_and_vibrations": "B3LYP-D4 in PySCF, in a C-PCM continuum of water with SMD's radii (but at least 2 Å for metals), then converged the lowest candidates, followed each saddle downhill to both its ends by relaxations in short steps, and gave the vibrations, by differences of its forces. Its basis is def2-SVP on H to F, and def2-TZVP on heavier atoms without the main groups' f functions, with diffuse functions on N, chalcogens and halogens. Every structure, vibration and energy here is from DFT or beyond. ", "energies": "Final energies are single points by PySCF, in the def2-TZVPD basis with density fitting, in SMD's continuum of water at 25 °C, with SMD18's radii for Br and I and at least 2 Å for each metal. Elements past Kr have def2's scalar-relativistic core potentials, and there is no other relativity, no spin–orbit coupling and no counterpoise correction. The second continuum is C-PCM, with 1.2 times the van der Waals radii (1.32 Å for H, and at least 2.4 Å for metals) and no surface tensions. The values in a vacuum are on the same structures. There most ions with two or more negative charges don't bind their last electrons, which only the basis holds in. CCSD(T) is a composite estimate of its basis limit in a vacuum, with ωB97M-V's solvation energy added: Hartree–Fock in quadruple zeta, MP2's correlation extrapolated from triple and quadruple zeta (both by PySCF), and Psi4's DLPNO-CCSD(T) less its local MP2 in triple zeta, with its normal cut-offs, but for a tight one on pairs and looser ones on triples. The bases are jun-cc-pV(n+d)Z for H, B to F and Al to Cl, cc-pwCVnZ for the d block, and aug-cc-pwCVnZ less its highest diffuse shell for the heavier p block, with core potentials from Cu on. The d block's outer cores and the heavier p block's d shells are correlated, and other cores are frozen. On 14 small reactions of ours, the local approximation was 0.014 eV (0.6% of their mean size) from canonical CCSD(T) on average, and at most 0.04 eV (3%), and bound every complex a little too weakly.", "charges_and_bond_orders": "Charges, Wiberg's bond orders (both in intrinsic atomic orbitals) and frontier levels are ωB97M-V's in SMD. Atoms are numbered by their lines in that point's own structure, and angles are in degrees.", "free_energies": "A free energy adds to each method's energy the zero-point and thermal terms of a rigid rotor and harmonic oscillator, with Grimme's free-rotor entropy for soft modes, at 1 mol/L. Each state is the lowest arrangement that was found for it, with no symmetry number or entropy of conformers, so values are for one bond. Changes of conformer and of hydrogen bonds, the moves of protons away from an intermediate's centre or within the reactants' and products' complexes, and a metal's uptake of water are all taken to be fast.", "barriers_and_rates": "The barrier is the largest rise in free energy along the path, from the separate reactants, their complex, or any intermediate that is reached before that rise's top. B3LYP-D4, with estimated thermal terms, judges which minima off the path are so reached. But where such a minimum seemed deep enough to raise the barrier, and its way in lay within about 30 kJ/mol of that top, ωB97M-V at 25 °C settles it for all methods. Every method's barrier is along the path that is lowest by ωB97M-V, which needn't be its own lowest. Rates are Eyring's, with no tunnelling or recrossing. The continuum is that of pure water at 25 °C at every temperature, which is a rough stand-in for a hot or concentrated bath, and its own entropy is counted in the energy. Bringing molecules together costs a gas's entropy here, so a barrier from the separate reactants probably grows too fast with temperature, by roughly 15 kJ/mol in 100 K, and these rates give no reliable activation energy."}, "known_errors": "These calculations missed their check against measurements, in every method. On 31 measured rates of molecules in water, ωB97M-V's barriers are 13 kJ/mol (17%) off on average, which is over a hundredfold in rate. It orders 49 of 53 clearly different pairs of molecules' rates rightly, but its differences are about as far off as the measured ones are large. Against 19 etch rates of Si, Ge and their compounds, each taken as one site's barrier, it's 27 kJ/mol (30%) off, and orders only 16 of 21 clear pairs rightly, so it doesn't predict selectivities. Its 22 activation energies are 30 kJ/mol (51%) too low on average. No molecule tested an oxidation, fluoride's attack on Si, or any bond of Si or Ge but Si–O, and nothing tested HfO₂, ZrO₂, a low-k film or any III–V compound but AlN. For Si–Si and Si–H bonds, ωB97M-V's barriers are 4 kJ/mol (5%) off on average against five etch rates of silicon, in baths with no oxidant. In our own tests, three new searches in place of the one, with an earlier and less thorough way of following them up, moved 102 barriers by 4 kJ/mol (6%) on average, 13 of them by over 10, and by at most 26. Converging and vibrating the structures again in a triple-zeta basis on every atom moved 21 smaller cases' barriers by 1.2 kJ/mol (1.4%) on average, and by at most 4. The forces leave out the grid's response. Adding it, on a finer grid, moved 34 structures' free energies by 0.3 kJ/mol on average (0.4% of a typical barrier), and by at most 3.", "separate_reactants": {"about": "The zero of every level is the cluster alone at 1 mol/L, and the etchant together with its waters at 1 mol/L, each in the continuum. The etchant's waters are arranged as in a further search, for forms with fewer hydrogen bonds, whose softer vibrations lower the free energy. ", "cluster": {"centre": "Si2", "centre's_charge": 0.55, "centre's_neighbours": [{"atoms": "Si2–Si5", "group": "SiH₃, which leaves", "length_ang": 2.353, "bond_order": 0.97, "charge": 0.38}, {"atoms": "Si2–F1", "group": "F", "length_ang": 1.655, "bond_order": 0.59, "charge": -0.59, "hydrogen_bonds_accepted": 0, "angle_from_the_leaving_atom": 108}, {"atoms": "Si2–Si3", "group": "SiH₃", "length_ang": 2.353, "bond_order": 0.97, "charge": 0.38, "angle_from_the_leaving_atom": 111}, {"atoms": "Si2–Si4", "group": "SiH₃", "length_ang": 2.353, "bond_order": 0.97, "charge": 0.38, "angle_from_the_leaving_atom": 111}], "highest_filled_eV": -9.659, "lowest_empty_eV": 0.557}, "etchant_with_its_waters": {"molecules": "H₂NO⁻ + 3 H₂O", "highest_filled_eV": -8.154, "imaginary_modes_counted_as_real_per_cm": ["20i"]}}, "mechanism": "associative: the centre takes a new group, and the bond breaks afterwards", "lowest_path_found": [{"point": "held point 1", "what": "No lower saddle was found for this part, in which Si2–O10 forms. In its place this is the structure relaxed with Si2–O10 held apart, from which DFT falls to the bonded side when it's let go.", "force_left_on_that_bond_eV_per_ang": 0.02, "free_energy_at_25_C_kJ_per_mol": {"ωB97M-V": 35.2, "PBE0-D3(BJ)": 39.1, "r²SCAN-D4": 35.5, "LC-ωPBE-D3(BJ)": 39.0, "ωB97M-V in C-PCM": 41.5}, "energy_without_thermal_terms_by_ωB97M-V_kJ_per_mol": -37.8, "centre": "Si2", "centre's_charge": 0.54, "centre's_neighbours": [{"atoms": "Si2–Si5", "group": "SiH₃, which leaves", "length_ang": 2.363, "bond_order": 0.96, "charge": 0.38}, {"atoms": "Si2–F1", "group": "F", "length_ang": 1.665, "bond_order": 0.58, "charge": -0.6, "hydrogen_bonds_accepted": 0, "angle_from_the_leaving_atom": 105}, {"atoms": "Si2–Si3", "group": "SiH₃", "length_ang": 2.351, "bond_order": 0.97, "charge": 0.39, "angle_from_the_leaving_atom": 112}, {"atoms": "Si2–Si4", "group": "SiH₃", "length_ang": 2.353, "bond_order": 0.97, "charge": 0.39, "angle_from_the_leaving_atom": 112}, {"atoms": "Si2–O10", "group": "OH", "length_ang": 3.769, "bond_order": 0, "charge": -0.99, "hydrogen_bonds_accepted": 2, "angle_from_the_leaving_atom": 67}]}, {"point": "intermediate 1", "what": "an adduct", "molecules": "Si₄H₁₀OF⁻ + H₃NO + 2 H₂O", "free_energy_at_25_C_kJ_per_mol": {"ωB97M-V": -14.3, "PBE0-D3(BJ)": -3.8, "r²SCAN-D4": -5.3, "LC-ωPBE-D3(BJ)": -10.4, "ωB97M-V in C-PCM": -17.3}, "energy_without_thermal_terms_by_ωB97M-V_kJ_per_mol": -90.6, "centre": "Si2", "centre's_charge": 0.53, "centre's_neighbours": [{"atoms": "Si2–Si5", "group": "SiH₃, which leaves", "length_ang": 2.333, "bond_order": 0.97, "charge": 0.4}, {"atoms": "Si2–F1", "group": "F", "length_ang": 2.283, "bond_order": 0.15, "charge": -0.71, "hydrogen_bonds_accepted": 1, "angle_from_the_leaving_atom": 75}, {"atoms": "Si2–Si3", "group": "SiH₃", "length_ang": 2.339, "bond_order": 0.96, "charge": 0.38, "angle_from_the_leaving_atom": 115}, {"atoms": "Si2–Si4", "group": "SiH₃", "length_ang": 2.343, "bond_order": 0.95, "charge": 0.36, "angle_from_the_leaving_atom": 114}, {"atoms": "Si2–O8", "group": "OH", "length_ang": 1.732, "bond_order": 0.62, "charge": -0.91, "hydrogen_bonds_accepted": 1, "angle_from_the_leaving_atom": 101}]}, {"point": "saddle 1", "what": "Between the two ends of its descents, Si2–O6 forms.", "unstable_mode_per_cm": "43i", "that_mode_mostly_changes": ["Si2–O6"], "free_energy_at_25_C_kJ_per_mol": {"ωB97M-V": 8.9, "PBE0-D3(BJ)": 19.8, "r²SCAN-D4": 13.7, "LC-ωPBE-D3(BJ)": 19.9, "ωB97M-V in C-PCM": 11.2}, "energy_without_thermal_terms_by_ωB97M-V_kJ_per_mol": -73.0, "centre": "Si2", "centre's_charge": 0.84, "centre's_neighbours": [{"atoms": "Si2–Si5", "group": "SiH₃, which leaves", "length_ang": 2.418, "bond_order": 0.82, "charge": 0.21}, {"atoms": "Si2–F1", "group": "F", "length_ang": 1.766, "bond_order": 0.42, "charge": -0.65, "hydrogen_bonds_accepted": 0, "angle_from_the_leaving_atom": 169}, {"atoms": "Si2–Si3", "group": "SiH₃", "length_ang": 2.396, "bond_order": 0.84, "charge": 0.23, "angle_from_the_leaving_atom": 95}, {"atoms": "Si2–Si4", "group": "SiH₃", "length_ang": 2.413, "bond_order": 0.83, "charge": 0.22, "angle_from_the_leaving_atom": 93}, {"atoms": "Si2–O6", "group": "O(N)", "length_ang": 2.252, "bond_order": 0.22, "charge": -0.59, "hydrogen_bonds_accepted": 2, "angle_from_the_leaving_atom": 85}, {"atoms": "Si2–O8", "group": "OH", "length_ang": 1.781, "bond_order": 0.54, "charge": -0.91, "hydrogen_bonds_accepted": 1, "angle_from_the_leaving_atom": 88}]}, {"point": "intermediate 2", "what": "an adduct", "molecules": "Si₄H₁₃NO₂F⁻ + 2 H₂O", "free_energy_at_25_C_kJ_per_mol": {"ωB97M-V": 0.4, "PBE0-D3(BJ)": 10.2, "r²SCAN-D4": 5.1, "LC-ωPBE-D3(BJ)": 15.4, "ωB97M-V in C-PCM": -4.9}, "energy_without_thermal_terms_by_ωB97M-V_kJ_per_mol": -81.4, "centre": "Si2", "centre's_charge": 0.91, "centre's_neighbours": [{"atoms": "Si2–Si5", "group": "SiH₃, which leaves", "length_ang": 2.428, "bond_order": 0.8, "charge": 0.18}, {"atoms": "Si2–F1", "group": "F", "length_ang": 1.827, "bond_order": 0.36, "charge": -0.63, "hydrogen_bonds_accepted": 1, "angle_from_the_leaving_atom": 177}, {"atoms": "Si2–Si3", "group": "SiH₃", "length_ang": 2.426, "bond_order": 0.8, "charge": 0.21, "angle_from_the_leaving_atom": 92}, {"atoms": "Si2–Si4", "group": "SiH₃", "length_ang": 2.428, "bond_order": 0.79, "charge": 0.19, "angle_from_the_leaving_atom": 92}, {"atoms": "Si2–O6", "group": "O(N)", "length_ang": 1.908, "bond_order": 0.41, "charge": -0.65, "hydrogen_bonds_accepted": 0, "angle_from_the_leaving_atom": 92}, {"atoms": "Si2–O8", "group": "OH", "length_ang": 1.79, "bond_order": 0.52, "charge": -0.93, "hydrogen_bonds_accepted": 0, "angle_from_the_leaving_atom": 90}]}, {"point": "saddle 2", "what": "Between the two ends of its descents, Si2–Si5 breaks.", "unstable_mode_per_cm": "91i", "that_mode_mostly_changes": ["Si2–Si5"], "free_energy_at_25_C_kJ_per_mol": {"ωB97M-V": 31.2, "PBE0-D3(BJ)": 43.0, "r²SCAN-D4": 38.6, "LC-ωPBE-D3(BJ)": 52.5, "ωB97M-V in C-PCM": 24.7}, "energy_without_thermal_terms_by_ωB97M-V_kJ_per_mol": -53.2, "centre": "Si2", "centre's_charge": 1.07, "centre's_neighbours": [{"atoms": "Si2–Si5", "group": "SiH₃, which leaves", "length_ang": 3.024, "bond_order": 0.3, "charge": -0.14}, {"atoms": "Si2–F1", "group": "F", "length_ang": 1.76, "bond_order": 0.43, "charge": -0.66, "hydrogen_bonds_accepted": 0, "angle_from_the_leaving_atom": 90}, {"atoms": "Si2–Si3", "group": "SiH₃", "length_ang": 2.357, "bond_order": 0.87, "charge": 0.25, "angle_from_the_leaving_atom": 75}, {"atoms": "Si2–Si4", "group": "SiH₃", "length_ang": 2.345, "bond_order": 0.88, "charge": 0.28, "angle_from_the_leaving_atom": 77}, {"atoms": "Si2–O6", "group": "O(N)", "length_ang": 1.911, "bond_order": 0.42, "charge": -0.65, "hydrogen_bonds_accepted": 0, "angle_from_the_leaving_atom": 91}, {"atoms": "Si2–O8", "group": "OH", "length_ang": 1.758, "bond_order": 0.54, "charge": -0.89, "hydrogen_bonds_accepted": 1, "angle_from_the_leaving_atom": 177}]}, {"point": "intermediate 3", "what": "an intermediate with the bond broken and a new group on the centre", "molecules": "Si₃H₁₀NO₂F + SiH₃⁻ + 2 H₂O", "free_energy_at_25_C_kJ_per_mol": {"ωB97M-V": -2.0, "PBE0-D3(BJ)": 9.3, "r²SCAN-D4": 2.7, "LC-ωPBE-D3(BJ)": 17.8, "ωB97M-V in C-PCM": -9.8}, "energy_without_thermal_terms_by_ωB97M-V_kJ_per_mol": -79.1, "centre": "Si2", "centre's_charge": 1.12, "centre's_neighbours": [{"atoms": "Si2–Si5", "group": "SiH₃, which leaves", "length_ang": 4.589, "bond_order": 0, "charge": -0.28}, {"atoms": "Si2–F1", "group": "F", "length_ang": 1.747, "bond_order": 0.44, "charge": -0.67, "hydrogen_bonds_accepted": 0, "angle_from_the_leaving_atom": 124}, {"atoms": "Si2–Si3", "group": "SiH₃", "length_ang": 2.361, "bond_order": 0.9, "charge": 0.32, "angle_from_the_leaving_atom": 99}, {"atoms": "Si2–Si4", "group": "SiH₃", "length_ang": 2.36, "bond_order": 0.91, "charge": 0.28, "angle_from_the_leaving_atom": 128}, {"atoms": "Si2–O6", "group": "O(N)", "length_ang": 1.893, "bond_order": 0.44, "charge": -0.65, "hydrogen_bonds_accepted": 0, "angle_from_the_leaving_atom": 58}, {"atoms": "Si2–O8", "group": "OH", "length_ang": 1.694, "bond_order": 0.69, "charge": -0.87, "hydrogen_bonds_accepted": 1, "angle_from_the_leaving_atom": 38}]}, {"point": "saddle 3", "what": "Between the two ends of its descents, H22 moves from N7 to Si5.", "unstable_mode_per_cm": "1090i", "that_mode_mostly_changes": ["N7–H22", "Si5–H22"], "free_energy_at_25_C_kJ_per_mol": {"ωB97M-V": 3.1, "PBE0-D3(BJ)": 13.8, "r²SCAN-D4": 3.4, "LC-ωPBE-D3(BJ)": 16.6, "ωB97M-V in C-PCM": -0.3}, "energy_without_thermal_terms_by_ωB97M-V_kJ_per_mol": -63.8, "centre": "Si2", "centre's_charge": 1.14, "centre's_neighbours": [{"atoms": "Si2–Si5", "group": "SiH₃, which leaves", "length_ang": 4.081, "bond_order": 0, "charge": -0.06}, {"atoms": "Si2–F1", "group": "F", "length_ang": 1.783, "bond_order": 0.43, "charge": -0.67, "hydrogen_bonds_accepted": 0, "angle_from_the_leaving_atom": 107}, {"atoms": "Si2–Si3", "group": "SiH₃", "length_ang": 2.36, "bond_order": 0.9, "charge": 0.28, "angle_from_the_leaving_atom": 66}, {"atoms": "Si2–Si4", "group": "SiH₃", "length_ang": 2.361, "bond_order": 0.9, "charge": 0.27, "angle_from_the_leaving_atom": 65}, {"atoms": "Si2–O6", "group": "O(N)", "length_ang": 1.871, "bond_order": 0.44, "charge": -0.63, "hydrogen_bonds_accepted": 1, "angle_from_the_leaving_atom": 78}, {"atoms": "Si2–O8", "group": "OH", "length_ang": 1.692, "bond_order": 0.7, "charge": -0.92, "hydrogen_bonds_accepted": 0, "angle_from_the_leaving_atom": 162}], "other_changing_bonds": [{"atoms": "Si5–H22", "length_ang": 1.924, "bond_order": 0.46}, {"atoms": "N7–H22", "length_ang": 1.277, "bond_order": 0.45}]}, {"point": "the products' complex", "molecules": "Si₃H₉NO₂F⁻ + SiH₄ + 2 H₂O", "free_energy_at_25_C_kJ_per_mol": {"ωB97M-V": -122.1, "PBE0-D3(BJ)": -88.8, "r²SCAN-D4": -104.4, "LC-ωPBE-D3(BJ)": -104.4, "ωB97M-V in C-PCM": -123.6}, "energy_without_thermal_terms_by_ωB97M-V_kJ_per_mol": -196.1, "centre": "Si2", "centre's_charge": 1.15, "centre's_neighbours": [{"atoms": "Si2–Si5", "group": "SiH₄, which leaves", "length_ang": 4.234, "bond_order": 0, "charge": 0.57}, {"atoms": "Si2–F1", "group": "F", "length_ang": 1.799, "bond_order": 0.41, "charge": -0.67, "hydrogen_bonds_accepted": 0}, {"atoms": "Si2–Si3", "group": "SiH₃", "length_ang": 2.361, "bond_order": 0.89, "charge": 0.29}, {"atoms": "Si2–Si4", "group": "SiH₃", "length_ang": 2.365, "bond_order": 0.89, "charge": 0.26}, {"atoms": "Si2–O6", "group": "O(N)", "length_ang": 1.803, "bond_order": 0.51, "charge": -0.62, "hydrogen_bonds_accepted": 1}, {"atoms": "Si2–O8", "group": "OH", "length_ang": 1.698, "bond_order": 0.69, "charge": -0.91, "hydrogen_bonds_accepted": 0}]}], "barrier": {"at_25_C_kJ_per_mol": {"ωB97M-V": 72.1, "PBE0-D3(BJ)": 66.3, "r²SCAN-D4": 64.4, "LC-ωPBE-D3(BJ)": 85.2, "ωB97M-V in C-PCM": 73.2}, "range_over_the_methods_kJ_per_mol": 20.8, "that_range_as_percent_of_ωB97M-V's_barrier": 29, "by_ωB97M-V_it_runs": "from intermediate 4, a side well that is reached more easily than that top, to held point 1", "its_parts_by_ωB97M-V_kJ_per_mol": {"energy_in_a_vacuum": 95.2, "the_continuum": -25.0, "zero_point_energy": -3.4, "thermal_enthalpy": -5.0, "minus_T_times_entropy": 10.3}, "the_same_rise_by_the_structures'_B3LYP-D4_kJ_per_mol": 61.6}, "rates": [{"celsius": 25, "barrier_by_ωB97M-V_kJ_per_mol": 72.1, "log10_of_the_rate_per_second_with_1_mol_per_L_of_etchant": {"ωB97M-V": 0.2, "PBE0-D3(BJ)": 1.2, "r²SCAN-D4": 1.5, "LC-ωPBE-D3(BJ)": -2.1, "ωB97M-V in C-PCM": 0.0}, "log10_of_the_dilute_rate_constant_from_the_separate_reactants_by_ωB97M-V_L_per_mol_s": 6.6}, {"celsius": 80, "barrier_by_ωB97M-V_kJ_per_mol": 73.7, "log10_of_the_rate_per_second_with_1_mol_per_L_of_etchant": {"ωB97M-V": 2.0, "PBE0-D3(BJ)": 2.7, "r²SCAN-D4": 3.0, "LC-ωPBE-D3(BJ)": -0.1, "ωB97M-V in C-PCM": 1.8}}], "no_reactants'_complex": "By ωB97M-V at 25 °C, the lowest that was found lies above both the separate reactants and a saddle or held point that leads on from it, so it's left out, and the path starts from the separate reactants.", "another_path": {"mechanism": "associative: the centre takes a new group, and the bond breaks afterwards", "points": [{"point": "held point 2", "what": "No lower saddle was found for this part, in which Si2–O6 forms and H27 moves from O6 to O10. In its place this is the structure relaxed with Si2–N7 held apart, from which DFT falls to this part's other end when it's let go. But that descent doesn't close the held bond, and stops with those atoms still 2.72 Å apart.", "force_left_on_that_bond_eV_per_ang": 0.11, "free_energy_at_25_C_kJ_per_mol": {"ωB97M-V": 17.2, "PBE0-D3(BJ)": 26.1, "r²SCAN-D4": 22.5, "LC-ωPBE-D3(BJ)": 21.7, "ωB97M-V in C-PCM": 16.9}, "energy_without_thermal_terms_by_ωB97M-V_kJ_per_mol": -45.8, "centre": "Si2", "centre's_charge": 0.54, "centre's_neighbours": [{"atoms": "Si2–Si5", "group": "SiH₃, which leaves", "length_ang": 2.35, "bond_order": 0.96, "charge": 0.37}, {"atoms": "Si2–F1", "group": "F", "length_ang": 1.691, "bond_order": 0.52, "charge": -0.63, "hydrogen_bonds_accepted": 0, "angle_from_the_leaving_atom": 102}, {"atoms": "Si2–Si3", "group": "SiH₃", "length_ang": 2.339, "bond_order": 0.97, "charge": 0.4, "angle_from_the_leaving_atom": 115}, {"atoms": "Si2–Si4", "group": "SiH₃", "length_ang": 2.35, "bond_order": 0.97, "charge": 0.39, "angle_from_the_leaving_atom": 113}, {"atoms": "Si2–N7", "group": "NH₂(O)", "length_ang": 3.416, "bond_order": 0, "charge": -0.47, "hydrogen_bonds_accepted": 0, "angle_from_the_leaving_atom": 99}]}, {"point": "intermediate 4", "what": "an adduct", "molecules": "Si₄H₁₁NOF⁻ + 3 H₂O", "free_energy_at_25_C_kJ_per_mol": {"ωB97M-V": -36.9, "PBE0-D3(BJ)": -23.4, "r²SCAN-D4": -25.8, "LC-ωPBE-D3(BJ)": -32.7, "ωB97M-V in C-PCM": -31.8}, "energy_without_thermal_terms_by_ωB97M-V_kJ_per_mol": -108.0, "centre": "Si2", "centre's_charge": 0.6, "centre's_neighbours": [{"atoms": "Si2–Si5", "group": "SiH₃, which leaves", "length_ang": 2.352, "bond_order": 0.94, "charge": 0.34}, {"atoms": "Si2–F1", "group": "F", "length_ang": 1.835, "bond_order": 0.36, "charge": -0.69, "hydrogen_bonds_accepted": 0, "angle_from_the_leaving_atom": 87}, {"atoms": "Si2–Si3", "group": "SiH₃", "length_ang": 2.355, "bond_order": 0.94, "charge": 0.35, "angle_from_the_leaving_atom": 118}, {"atoms": "Si2–Si4", "group": "SiH₃", "length_ang": 2.352, "bond_order": 0.94, "charge": 0.34, "angle_from_the_leaving_atom": 123}, {"atoms": "Si2–O6", "group": "O(N)", "length_ang": 1.869, "bond_order": 0.45, "charge": -0.61, "hydrogen_bonds_accepted": 2, "angle_from_the_leaving_atom": 95}]}, {"point": "saddle 4", "what": "Between the two ends of its descents, Si2–O10 forms and Si2–Si5 breaks.", "unstable_mode_per_cm": "44i", "that_mode_mostly_changes": ["Si2–O10"], "free_energy_at_25_C_kJ_per_mol": {"ωB97M-V": 40.0, "PBE0-D3(BJ)": 59.8, "r²SCAN-D4": 55.9, "LC-ωPBE-D3(BJ)": 66.5, "ωB97M-V in C-PCM": 31.5}, "energy_without_thermal_terms_by_ωB97M-V_kJ_per_mol": -33.5, "centre": "Si2", "centre's_charge": 1.06, "centre's_neighbours": [{"atoms": "Si2–Si5", "group": "SiH₃, which leaves", "length_ang": 4.342, "bond_order": 0, "charge": -0.31}, {"atoms": "Si2–F1", "group": "F", "length_ang": 1.681, "bond_order": 0.53, "charge": -0.62, "hydrogen_bonds_accepted": 0, "angle_from_the_leaving_atom": 128}, {"atoms": "Si2–Si3", "group": "SiH₃", "length_ang": 2.354, "bond_order": 0.94, "charge": 0.33, "angle_from_the_leaving_atom": 63}, {"atoms": "Si2–Si4", "group": "SiH₃", "length_ang": 2.346, "bond_order": 0.95, "charge": 0.37, "angle_from_the_leaving_atom": 67}, {"atoms": "Si2–O6", "group": "O(N)", "length_ang": 1.68, "bond_order": 0.72, "charge": -0.64, "hydrogen_bonds_accepted": 0, "angle_from_the_leaving_atom": 132}, {"atoms": "Si2–O10", "group": "OH₂", "length_ang": 2.559, "bond_order": 0.14, "charge": -0.8, "hydrogen_bonds_accepted": 0, "angle_from_the_leaving_atom": 51}]}, {"point": "intermediate 5", "what": "an intermediate with the bond broken and a new group on the centre", "molecules": "Si₃H₁₀NO₂F + SiH₃⁻ + 2 H₂O", "free_energy_at_25_C_kJ_per_mol": {"ωB97M-V": 30.3, "PBE0-D3(BJ)": 46.2, "r²SCAN-D4": 39.1, "LC-ωPBE-D3(BJ)": 51.2, "ωB97M-V in C-PCM": 20.8}, "energy_without_thermal_terms_by_ωB97M-V_kJ_per_mol": -44.0, "centre": "Si2", "centre's_charge": 1.08, "centre's_neighbours": [{"atoms": "Si2–Si5", "group": "SiH₃, which leaves", "length_ang": 4.174, "bond_order": 0, "charge": -0.26}, {"atoms": "Si2–F1", "group": "F", "length_ang": 1.747, "bond_order": 0.46, "charge": -0.65, "hydrogen_bonds_accepted": 0, "angle_from_the_leaving_atom": 135}, {"atoms": "Si2–Si3", "group": "SiH₃", "length_ang": 2.356, "bond_order": 0.92, "charge": 0.29, "angle_from_the_leaving_atom": 71}, {"atoms": "Si2–Si4", "group": "SiH₃", "length_ang": 2.353, "bond_order": 0.93, "charge": 0.33, "angle_from_the_leaving_atom": 69}, {"atoms": "Si2–O6", "group": "O(N)", "length_ang": 1.702, "bond_order": 0.68, "charge": -0.64, "hydrogen_bonds_accepted": 0, "angle_from_the_leaving_atom": 132}, {"atoms": "Si2–O10", "group": "OH₂", "length_ang": 1.97, "bond_order": 0.36, "charge": -0.74, "hydrogen_bonds_accepted": 0, "angle_from_the_leaving_atom": 49}], "imaginary_modes_counted_as_real_per_cm": ["60i"]}, {"point": "saddle 5", "what": "Between the two ends of its descents, H27 moves from O10 to Si5.", "unstable_mode_per_cm": "715i", "that_mode_mostly_changes": ["Si5–H27", "O10–H27"], "free_energy_at_25_C_kJ_per_mol": {"ωB97M-V": 26.4, "PBE0-D3(BJ)": 39.8, "r²SCAN-D4": 28.5, "LC-ωPBE-D3(BJ)": 44.1, "ωB97M-V in C-PCM": 16.8}, "energy_without_thermal_terms_by_ωB97M-V_kJ_per_mol": -38.4, "note": "By ωB97M-V, with the thermal terms, it lies under a neighbouring minimum, and so is no barrier from that side.", "centre": "Si2", "centre's_charge": 1.1, "centre's_neighbours": [{"atoms": "Si2–Si5", "group": "SiH₃, which leaves", "length_ang": 4.133, "bond_order": 0, "charge": -0.13}, {"atoms": "Si2–F1", "group": "F", "length_ang": 1.769, "bond_order": 0.43, "charge": -0.65, "hydrogen_bonds_accepted": 0, "angle_from_the_leaving_atom": 138}, {"atoms": "Si2–Si3", "group": "SiH₃", "length_ang": 2.358, "bond_order": 0.91, "charge": 0.28, "angle_from_the_leaving_atom": 72}, {"atoms": "Si2–Si4", "group": "SiH₃", "length_ang": 2.354, "bond_order": 0.93, "charge": 0.32, "angle_from_the_leaving_atom": 72}, {"atoms": "Si2–O6", "group": "O(N)", "length_ang": 1.707, "bond_order": 0.67, "charge": -0.64, "hydrogen_bonds_accepted": 0, "angle_from_the_leaving_atom": 130}, {"atoms": "Si2–O10", "group": "OH₂", "length_ang": 1.893, "bond_order": 0.42, "charge": -0.78, "hydrogen_bonds_accepted": 0, "angle_from_the_leaving_atom": 45}], "other_changing_bonds": [{"atoms": "Si5–H27", "length_ang": 1.961, "bond_order": 0.42}, {"atoms": "O10–H27", "length_ang": 1.146, "bond_order": 0.49}], "other_imaginary_modes_counted_as_real_per_cm": ["19i"]}, "the products' complex"], "barrier_at_25_C_kJ_per_mol": {"ωB97M-V": 76.9, "PBE0-D3(BJ)": 83.2, "r²SCAN-D4": 81.6, "LC-ωPBE-D3(BJ)": 99.2, "ωB97M-V in C-PCM": 63.3}}, "net_reaction": {"about": "That bond's reaction with the neutral reagent, between separate molecules in the continuum with no explicit water, each at 1 mol/L but for water, which is pure. Against eight measured equilibria, ωB97M-V's net reactions are 28 kJ/mol (109%) too favourable for the four in which HF replaces a borate's OH, and 6 (47%) off on average for the rest.", "smiles": "F[Si]([SiH3])([SiH3])[SiH3] + NO >> NO[Si](F)([SiH3])[SiH3] + [SiH4]", "free_energy_at_25_C_kJ_per_mol": {"ωB97M-V": -92.7, "PBE0-D3(BJ)": -68.6, "r²SCAN-D4": -84.9, "LC-ωPBE-D3(BJ)": -76.1, "CCSD(T)": -87.9, "ωB97M-V in C-PCM": -94.2}, "energy_without_thermal_terms_by_ωB97M-V_kJ_per_mol": -89.6}, "starts_in_the_search": 8245, "doubts": ["Some of these results are doubtful; see the notes after them."], "series": ["Si–SiH₃, with F or SiH₃ on the centre, in which what changes is the number of SiH₃ groups on the centre", "MF with three M′H₃ groups, one of which leaves, in which what changes is the elements M and M′", "Si(SiH₃)₂F–SiH₃ with each etchant"], "structures_ang": {"the separate cluster": ["F -0.665 1.652 -1.387", "Si -0.177 0.442 -0.370", "Si -0.262 -1.583 -1.567", "Si 2.020 0.928 0.317", "Si -1.659 0.408 1.457", "H 0.639 -1.534 -2.748", "H 0.185 -2.668 -0.656", "H -1.647 -1.870 -2.024", "H 2.937 0.975 -0.852", "H 2.462 -0.149 1.241", "H 2.073 2.232 1.028", "H -1.228 -0.676 2.378", "H -1.630 1.705 2.182", "H -3.047 0.138 1.001"], "held point 1": ["F 1.100 2.061 2.992", "Si 0.626 0.934 1.862", "Si 0.622 2.099 -0.180", "Si 2.173 -0.824 2.087", "Si -1.548 0.279 2.520", "O 1.390 -0.808 -1.037", "N 1.317 -0.552 -2.439", "O -2.865 -0.319 -1.263", "O -1.252 -0.232 -3.573", "O -0.893 -1.673 -0.397", "H 0.266 3.511 0.142", "H -0.404 1.576 -1.109", "H 1.952 2.111 -0.840", "H 3.461 -0.517 1.417", "H 1.621 -2.096 1.562", "H 2.439 -0.998 3.543", "H -1.803 0.824 3.882", "H -2.580 0.818 1.598", "H -1.674 -1.200 2.577", "H 1.797 0.342 -2.584", "H 1.909 -1.254 -2.896", "H -2.094 -0.857 -0.832", "H -1.868 -0.210 -2.806", "H -2.866 0.534 -0.806", "H -0.918 -2.017 0.505", "H -0.356 -0.369 -3.161", "H 0.448 -1.165 -0.766"], "intermediate 1": ["F -1.874 0.165 -1.923", "Si -0.723 -0.420 -0.039", "Si -0.740 -2.368 -1.335", "Si 0.564 1.298 -0.976", "Si -2.813 0.268 0.736", "O 0.750 1.256 3.007", "N 2.173 1.197 2.901", "O 0.062 -0.849 1.444", "O -1.242 0.347 -4.414", "O 2.820 -1.101 1.481", "H -0.064 -2.165 -2.645", "H -2.125 -2.838 -1.611", "H -0.035 -3.509 -0.672", "H 1.793 1.614 -0.186", "H -0.206 2.569 -1.076", "H 1.030 0.951 -2.348", "H -3.097 1.682 0.369", "H -3.910 -0.573 0.184", "H -2.927 0.187 2.225", "H 2.464 2.077 2.463", "H 2.526 1.228 3.862", "H 2.697 -0.241 1.979", "H 0.428 0.487 2.466", "H -1.466 0.272 -3.441", "H -0.279 0.445 -4.432", "H 1.000 -1.134 1.355", "H 3.194 -0.845 0.625"], "saddle 1": ["F 0.791 -0.070 -2.013", "Si 0.686 0.511 -0.349", "Si 1.634 2.664 -0.804", "Si -1.566 1.278 -0.755", "Si 0.494 0.858 2.036", "O -0.338 -1.452 0.060", "N 0.563 -2.437 0.463", "O 2.171 -0.414 -0.019", "O -2.417 -1.689 1.783", "O -1.266 -2.002 -2.418", "H 1.344 3.230 -2.165", "H 3.131 2.730 -0.700", "H 1.153 3.724 0.140", "H -1.722 2.667 -0.206", "H -2.698 0.523 -0.123", "H -1.978 1.409 -2.193", "H 1.536 1.750 2.653", "H 0.596 -0.404 2.844", "H -0.801 1.471 2.481", "H 0.366 -2.754 1.424", "H 0.534 -3.257 -0.161", "H 1.513 -1.990 0.423", "H 2.659 -0.615 -0.832", "H -3.019 -0.946 1.630", "H -1.684 -1.544 1.130", "H -1.008 -1.871 -1.470", "H -0.674 -1.369 -2.856"], "intermediate 2": ["F -1.062 -0.744 -0.933", "Si -0.463 -0.007 0.628", "Si 0.805 -2.008 1.153", "Si -2.419 -0.905 1.752", "Si 0.292 1.083 2.661", "O 1.132 0.471 -0.304", "N 1.173 1.737 -0.907", "O -1.227 1.522 0.095", "O 1.614 1.016 -3.583", "O 0.466 -1.377 -2.996", "H 0.250 -2.703 2.365", "H 2.260 -1.840 1.496", "H 0.820 -3.092 0.109", "H -2.253 -1.045 3.240", "H -2.852 -2.284 1.330", "H -3.687 -0.101 1.624", "H 1.425 2.062 2.488", "H 0.817 0.137 3.706", "H -0.731 1.888 3.419", "H 1.903 2.318 -0.472", "H 1.365 1.630 -1.933", "H -1.866 1.371 -0.617", "H -0.131 -1.763 -3.654", "H 1.173 0.134 -3.468", "H 1.068 1.491 -4.228", "H 0.234 2.169 -0.750", "H -0.108 -1.161 -2.219"], "saddle 2": ["F -1.162 1.330 2.041", "Si -0.237 0.531 0.774", "Si 1.613 0.393 2.228", "Si -1.480 1.614 -0.893", "Si 1.322 3.074 0.274", "O 0.677 -0.346 -0.656", "N 1.117 -1.647 -0.408", "O -1.074 -0.993 1.032", "O -0.183 -2.904 -2.507", "O -2.356 -2.225 -1.005", "H 1.790 1.627 3.050", "H 1.573 -0.718 3.250", "H 2.907 0.173 1.510", "H -2.788 0.948 -1.243", "H -1.865 3.003 -0.495", "H -0.771 1.740 -2.200", "H 0.802 4.157 1.211", "H 1.263 3.866 -1.028", "H 2.812 3.245 0.551", "H 2.137 -1.682 -0.265", "H 0.841 -2.247 -1.227", "H 0.633 -2.028 0.425", "H -1.556 -1.023 1.870", "H -0.139 -3.869 -2.578", "H -1.037 -2.713 -2.037", "H -1.923 -1.750 -0.246", "H -2.918 -1.558 -1.427"], "intermediate 3": ["F -2.177 1.850 0.465", "Si -0.587 1.298 -0.007", "Si 0.445 3.349 0.545", "Si -1.429 0.937 -2.181", "Si 1.995 -1.525 2.527", "O 1.178 0.828 -0.503", "N 1.513 -0.515 -0.712", "O -0.683 0.058 1.144", "O -0.397 -2.368 -1.628", "O -2.216 -2.067 0.398", "H -0.531 4.415 0.914", "H 1.368 3.193 1.707", "H 1.263 3.894 -0.577", "H -2.660 0.094 -2.200", "H -1.827 2.260 -2.749", "H -0.470 0.340 -3.154", "H 3.106 -0.729 3.198", "H 2.724 -2.860 2.438", "H 1.171 -1.827 3.773", "H 2.370 -0.556 -1.279", "H 0.762 -1.074 -1.191", "H 1.698 -0.970 0.238", "H 0.159 -0.369 1.451", "H -0.823 -2.330 -2.497", "H -1.133 -2.319 -0.968", "H -1.737 -1.270 0.738", "H -3.081 -1.736 0.110"], "saddle 3": ["F 2.343 -0.397 2.170", "Si 1.390 -0.552 0.672", "Si 0.297 -2.397 1.655", "Si 0.791 1.719 0.910", "Si -2.510 0.135 1.657", "O 0.530 -0.749 -0.978", "N -0.869 -0.602 -0.982", "O 2.790 -0.872 -0.224", "O 1.512 0.881 -2.924", "O -1.150 1.618 -2.983", "H -0.248 -2.102 3.009", "H 1.296 -3.495 1.844", "H -0.814 -2.984 0.851", "H 2.022 2.554 0.738", "H -0.196 2.231 -0.081", "H 0.266 2.044 2.266", "H -1.922 0.271 3.041", "H -3.282 1.435 1.554", "H -3.643 -0.834 1.935", "H -1.118 0.136 -1.666", "H -1.287 -1.486 -1.300", "H -1.433 -0.304 0.124", "H 3.585 -0.847 0.328", "H 1.259 0.258 -2.196", "H 2.104 1.525 -2.506", "H -1.532 1.341 -3.829", "H -0.179 1.472 -3.082"], "the products' complex": ["F -1.565 -1.927 -2.486", "Si -0.929 -0.708 -1.326", "Si 1.217 -1.357 -2.067", "Si -2.038 -1.949 0.354", "Si 1.594 -0.724 2.075", "O -0.183 0.521 -0.237", "N -1.037 1.371 0.530", "O -1.819 0.506 -2.111", "O 0.533 3.408 1.504", "O 1.708 2.383 -0.930", "H 1.318 -1.222 -3.551", "H 1.440 -2.804 -1.772", "H 2.384 -0.629 -1.496", "H -3.481 -2.157 0.030", "H -1.999 -1.386 1.737", "H -1.436 -3.311 0.451", "H 0.406 -0.062 2.661", "H 2.439 0.256 1.357", "H 2.394 -1.306 3.186", "H -0.073 2.661 1.210", "H -1.789 1.686 -0.092", "H -1.479 0.789 1.251", "H -2.415 0.155 -2.788", "H 1.012 3.055 2.269", "H 1.532 2.942 -0.148", "H 1.187 -1.827 1.174", "H 1.078 1.636 -0.786"], "held point 2": ["F -3.221 1.607 -1.007", "Si -1.671 0.948 -0.851", "Si -1.299 -0.027 -2.945", "Si -0.440 2.857 -0.246", "Si -1.953 -0.569 0.921", "O 0.598 -0.108 -0.810", "N 1.716 0.683 -1.214", "O 0.437 -3.303 2.627", "O 2.240 0.247 2.345", "O 1.523 -1.771 0.781", "H -2.451 0.236 -3.859", "H -1.169 -1.503 -2.827", "H -0.086 0.511 -3.612", "H 0.172 3.562 -1.403", "H 0.615 2.556 0.755", "H -1.389 3.817 0.389", "H -1.711 -1.967 0.483", "H -3.350 -0.489 1.434", "H -1.036 -0.263 2.049", "H 2.304 0.077 -1.795", "H 2.298 -2.193 0.385", "H 2.260 0.878 -0.367", "H 0.062 -2.683 3.269", "H 1.988 -0.525 1.749", "H 1.754 1.003 1.983", "H 0.847 -2.717 1.914", "H 0.962 -0.865 -0.148"], "intermediate 4": ["F -2.358 0.587 -1.486", "Si -0.772 0.247 -0.626", "Si 0.271 0.599 -2.708", "Si -1.259 2.120 0.710", "Si -1.633 -1.893 -0.168", "O 0.890 -0.082 0.163", "N 0.826 -0.396 1.559", "O 2.651 1.981 -0.079", "O 2.296 -2.116 -0.982", "O -1.302 -0.447 3.408", "H -0.228 -0.393 -3.705", "H -0.092 1.944 -3.241", "H 1.759 0.518 -2.730", "H -1.410 3.321 -0.164", "H -2.558 1.972 1.428", "H -0.232 2.467 1.732", "H -2.840 -1.833 0.708", "H -2.076 -2.543 -1.436", "H -0.676 -2.834 0.482", "H 1.258 -1.321 1.657", "H 1.468 0.258 2.020", "H 3.189 1.809 -0.865", "H 2.027 1.214 -0.034", "H 1.814 -2.902 -0.686", "H 1.791 -1.358 -0.595", "H -2.165 -0.507 2.973", "H -0.638 -0.411 2.669"], "saddle 4": ["F 1.333 2.340 -1.207", "Si 0.653 1.230 -0.144", "Si 0.617 -0.571 -1.659", "Si 2.162 1.476 1.636", "Si 2.303 -2.539 1.243", "O -0.773 2.032 0.237", "N -1.686 2.324 -0.836", "O -2.856 0.051 -1.923", "O -2.694 -1.489 0.333", "O -0.355 -0.480 1.472", "H -0.258 -1.709 -1.306", "H 2.017 -1.053 -1.792", "H 0.208 -0.051 -2.995", "H 1.754 0.855 2.916", "H 3.480 0.931 1.220", "H 2.337 2.941 1.858", "H 2.953 -3.172 2.478", "H 3.598 -2.035 0.608", "H 2.207 -3.830 0.425", "H -1.267 3.093 -1.373", "H -2.488 2.740 -0.353", "H -2.424 0.895 -1.611", "H -3.761 0.303 -2.158", "H -3.452 -1.264 0.893", "H -2.813 -0.947 -0.488", "H -1.157 -0.890 1.073", "H 0.360 -1.180 1.453"], "intermediate 5": ["F 0.887 2.288 -1.007", "Si 0.384 0.976 0.032", "Si 0.616 -0.539 -1.757", "Si 2.146 1.452 1.517", "Si 2.172 -2.537 1.406", "O -1.141 1.669 0.338", "N -1.800 2.402 -0.704", "O -3.085 0.232 -1.772", "O -2.509 -1.470 0.281", "O -0.265 -0.414 1.268", "H 0.015 -1.879 -1.533", "H 2.063 -0.737 -2.050", "H 0.007 0.025 -2.998", "H 1.997 0.872 2.878", "H 3.431 0.956 0.950", "H 2.285 2.930 1.671", "H 3.021 -2.691 2.664", "H 3.317 -2.323 0.423", "H 1.955 -4.022 1.131", "H -1.094 3.005 -1.143", "H -2.433 3.029 -0.200", "H -2.627 1.088 -1.517", "H -2.690 -0.029 -2.617", "H -3.252 -1.401 0.900", "H -2.748 -0.876 -0.479", "H -1.111 -0.851 0.951", "H 0.458 -1.154 1.369"], "saddle 5": ["F 0.851 2.291 -1.003", "Si 0.377 0.949 0.048", "Si 0.635 -0.523 -1.775", "Si 2.194 1.510 1.436", "Si 2.035 -2.560 1.468", "O -1.158 1.635 0.342", "N -1.811 2.390 -0.687", "O -3.083 0.217 -1.756", "O -2.464 -1.501 0.285", "O -0.183 -0.398 1.254", "H 0.040 -1.873 -1.582", "H 2.088 -0.723 -2.047", "H 0.049 0.047 -3.023", "H 2.264 0.782 2.733", "H 3.477 1.258 0.720", "H 2.162 2.969 1.748", "H 2.600 -2.938 2.826", "H 3.329 -2.219 0.751", "H 1.799 -3.949 0.902", "H -1.095 2.977 -1.130", "H -2.427 3.027 -0.174", "H -2.636 1.078 -1.500", "H -2.693 -0.032 -2.607", "H -3.204 -1.448 0.909", "H -2.716 -0.903 -0.466", "H -1.031 -0.838 0.965", "H 0.603 -1.225 1.364"]}, "notes_on_the_results": {"doubts": ["The highest point of the climb is held point 1, and no saddle, so the barrier is only a rough one."]}, "run_times": ["search by a learned potential (OrbMol-v2) plus a model of solvation (27 atoms): 512 s on 32 vCPUs (AMD EPYC).", "convergence of saddles, with the descents to their ends, by B3LYP-D4 in C-PCM water, in PySCF, 7 runs (27 atoms): 440 to 1,452 s each on 8 vCPUs (AMD EPYC).", "relaxation of the lowest candidates by B3LYP-D4 in C-PCM water, in PySCF, 8 runs (27 atoms): 71 to 709 s each on 8 vCPUs (AMD EPYC, Intel Xeon).", "vibrations by B3LYP-D4 in C-PCM water, in PySCF, 16 runs (14 to 27 atoms): 113 to 1,330 s each on 16 vCPUs (AMD EPYC, Intel Xeon).", "search by a learned potential (OrbMol-v2) plus a model of solvation, 3 runs (13 to 14 atoms): 19 to 217 s each on 16 vCPUs (AMD EPYC).", "relaxation of the lowest candidates by B3LYP-D4 in C-PCM water, in PySCF, 5 runs (5 to 14 atoms): 15 to 166 s each on 4 vCPUs (AMD EPYC).", "vibrations by B3LYP-D4 in C-PCM water, in PySCF, 3 runs (5 to 13 atoms): 13 to 181 s each on 4 vCPUs (AMD EPYC).", "search by a learned potential (OrbMol-v2) plus a model of solvation, 2 runs (5 atoms): 16 to 72 s each on 4 vCPUs (AMD EPYC).", "def2-TZVPD single points in PySCF, in four functionals in SMD water, and in ωB97M-V also in C-PCM and a vacuum, 19 runs (5 to 27 atoms): 28 to 1,371 s each on 4 vCPUs (AMD EPYC, Intel Xeon)."]}